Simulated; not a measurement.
{"property": "adsorption energy", "adsorbate": "SiMe3Cl", "adsorbate_name": "chlorotrimethylsilane", "adsorbate_formula": "C3H9ClSi", "surface": "bare α-Al₂O₃(1-102)", "series": ["Adsorption of SiMe3Cl on bare Al₂O₃, changing its form and face", "Adsorption of SiMe3Cl on α-Al₂O₃(1-102), changing how the surface is ended"], "definition": "The energy of the slab with one adsorbate, less those of the relaxed clean slab and the free adsorbate, so that a negative one means binding. It has no zero-point, thermal or spin–orbit term.", "method": "Plane-wave PAW DFT, with a dipole correction and Gaussian smearing of 0.01 eV, extrapolated to none. r²SCAN+rVV10 relaxed the slabs at a cutoff of 570 eV with the Γ point. rev-vdW-DF2, RPBE-D3, HSE06-D3 and ωB97M-V are self-consistent single points on those structures, at 510 eV (570 for ωB97M-V). D3 is the dftd3 library's, with zero damping for RPBE and Becke–Johnson damping for HSE06. The free adsorbate is in a box, at Γ, relaxed from a conformer that the learned potential OrbMol chose. The DFT code's cutoffs are the middle of a smooth edge, and its single points have its search for lower electronic states. The slab's runs have no spin, and that with the adsorbate was tested for a magnetic state.", "slab": "The slab was cut from the bulk crystal, with 3 layers of five planes, of which the lowest is held. Its back is bare and relaxed. Its cell has 90 O and 60 Al, and one adsorbate on one side, which is 0.82 per nm².", "search": "The learned potential PET-MAD with D3 and another learned potential proposed poses from 240 starts and 48 further moves. DFT took a few steps in 12 trials, and went on to relax 7. The search was for the whole molecule, and didn't look for its reactions, whose products may lie much lower. Starts were put in contact, so a barrier may lie between the gas and a structure here.", "known_errors": "Against 25 measured energies of small molecules on bare MgO, TiO₂ and ZnO, r²SCAN+rVV10 passed our check. It missed them by 0.12 eV on average (20% of their mean), always binding too strongly, and changes between like cases by 0.08 eV (23%). The other methods' errors in the energies were 9% in rev-vdW-DF2, 17% in RPBE-D3, 24% in HSE06-D3 and 19% in ωB97M-V. None of those adsorbates had Cl or Si, so this case counts as unchecked. In 76 adsorptions of molecules on silicon and, less often, its oxide and nitride, mostly weak ones, the mean differences from our values corrected to CCSD(T) were 8% (0.05 eV) for r²SCAN+rVV10, 10% for rev-vdW-DF2, 12% for ωB97M-V, 15% for RPBE-D3 and 17% for HSE06-D3. In 70 random cases, two searches that were at least as thorough as this one differed by over 0.05 eV in five (by up to 1.2 eV, or about 50%), and in a sixth only one of them found a minimum with the molecule whole. So a lower structure is missed in a few per cent or more. In 25 cases, 1.3 to 2 times the area moved the energy by 0.02 eV on average (1%), and 0.19 at most. In 27 cases on nine crystalline faces, a slab half as thick again moved it by 0.01 eV on average (1%) and 0.08 at most, but on rutile TiO₂(110) the thickness moved it by up to 0.3 eV (12%).", "adsorption_energy_eV": {"r²SCAN+rVV10": -0.91, "rev-vdW-DF2": -0.78, "RPBE-D3": -0.83, "HSE06-D3": -1.06, "ωB97M-V": -0.99}, "agreement": "The 5 functionals agree on the sign. They span 0.28 eV, or 31% of r²SCAN+rVV10's value.", "lower_product_from_another_start": {"about": "So in r²SCAN+rVV10 the whole adsorbate is at best metastable. The barrier to this wasn't calculated and may be high, and other products may lie lower.", "binding": "It is split into C3H9Si (bonded to the surface's O) and Cl (bonded to the surface's Al). Within the adsorbate 1 Si–Cl bond opened.", "energy_from_the_same_zero_eV": {"r²SCAN+rVV10": -1.63, "rev-vdW-DF2": -1.38, "RPBE-D3": -1.39, "HSE06-D3": -1.8, "ωB97M-V": -1.77}}, "log10_of_the_desorption_rate_per_s": {"about": "Only an estimate, which takes the binding energy for the barrier. Its prefactor of 1e16 per second is assumed, and could be off by two or three powers of ten. Each 0.1 eV of error in the energy is about another, and r²SCAN+rVV10 mostly binds too strongly, so the true rate is probably higher, and may lie outside the range. A reaction may come first.", "150 °C": {"r²SCAN+rVV10": 5, "range_over_the_functionals": [3, 7]}, "300 °C": {"r²SCAN+rVV10": 8, "range_over_the_functionals": [7, 9]}}, "in_r²SCAN+rVV10": {"geometry": {"about": "A bond here is a distance within 0.4 Å of the sum of two covalent radii, or 0.3 Å with H.", "binding": "Its Cl is bonded to 1 Al of the surface.", "bonds_to_the_surface": {"adsorbate Cl (which had bonds to 1 Si) to surface Al (which had bonds to 5 O)": {"ang": [2.49], "bond_index_ICOBI": [0.37]}}, "height_of_its_lowest_Cl_over_the_outermost_O_ang": 2.03, "its_most_changed_bonds_free_and_adsorbed_ang": {"Si–Cl": [[2.081, 2.141]]}, "largest_move_in_the_slab_but_for_H_ang": {"Al": 0.12}, "shortest_distance_to_its_periodic_images_ang": 6.81}, "parts_of_the_energy_eV": {"straining_the_slab": 0.11, "straining_the_adsorbate": 0.12, "joining_the_two_in_those_shapes": -1.14}, "rVV10's_term_within_the_whole_eV": -0.41, "bader_charges_e": {"net_on_the_adsorbate's_atoms": -0.01, "at_its_closest_bonds_before_and_after": {"adsorbate Cl (which had bonds to 1 Si)": [-0.81, -0.82], "surface Al (which had bonds to 5 O)": [2.58, 2.58]}}, "dipole_of_the_free_adsorbate_debye": 2.26, "shift_of_the_vacuum_level_on_adsorption_eV": -0.75, "structure": {"about": "In Å, from the slab's nearest atom, with z along the outward normal.", "cell_ang": [[10.798, 0.0, 0.0], [0.674, 11.272, 0.0], [0.0, 0.0, 30.0]], "adsorbate": ["Si 0.59 0.08 3.12", "C 0.51 -1.71 2.65", "H -0.25 -2.23 3.24", "H 0.22 -1.77 1.59", "H 1.46 -2.22 2.81", "C -0.93 1.08 2.73", "H -1.78 0.41 2.53", "H -1.21 1.72 3.57", "H -0.75 1.70 1.85", "C 1.12 0.30 4.89", "H 1.27 1.35 5.13", "H 0.35 -0.09 5.56", "H 2.05 -0.23 5.09", "Cl 2.25 0.89 2.03"], "nearest_atoms_of_the_slab": ["O 0.00 0.00 0.00", "O 0.47 2.67 0.00", "Al 1.40 1.16 -0.29", "O 0.57 -2.54 -0.92", "O -1.94 -1.85 0.00", "Al -1.06 -3.34 -0.41", "Al -1.72 -0.08 -0.42", "O -1.94 1.72 -0.93", "Al 2.49 -2.34 -0.41", "O 4.69 0.40 -0.01", "O 3.02 1.97 -0.92", "O 2.25 -0.54 -0.92", "Al 0.47 -0.82 -1.68", "O 2.25 -4.10 0.00", "Al -2.81 3.43 -0.41", "Al -0.43 2.54 -1.68", "O -1.18 4.22 -0.92", "Al 0.72 4.43 -0.41", "Al 4.91 2.17 -0.41"]}}, "orbital_levels_from_the_vacuum_eV": {"about": "A thin slab's edges differ from a thick crystal's, and may be those of either face. An empty level within 1.2 eV of the vacuum is left out.", "r²SCAN+rVV10": {"clean_slab_over_the_whole_zone": {"highest_filled": -6.55, "lowest_empty": -1.76}, "free_adsorbate": {"highest_filled": -7.3}, "with_the_adsorbate_on_the_mesh": {"highest_filled": -5.82, "shares_of_those_on_the_adsorbate": [0.0]}}, "HSE06": {"clean_slab_over_the_whole_zone": {"highest_filled": -7.35, "lowest_empty": -1.57}, "free_adsorbate": {"highest_filled": -7.95}, "with_the_adsorbate_on_the_mesh": {"highest_filled": -6.63, "shares_of_those_on_the_adsorbate": [0.0]}}}, "runs_below": "They are those on the slab with its adsorbate, and any that ran out of memory. The references' had like inputs, and are left out with their warnings. The first steps were stopped after six on purpose, which the DFT code can call a failure.", "run_times": ["relaxations with a learned potential, and not DFT (164 atoms): 47 s on one shared H100.", "search for poses with the learned potential PET-MAD-S 1.6.0 and D3 (164 atoms): 1,856 s on 16 vCPUs (AMD EPYC).", "r²SCAN+rVV10 first steps from several poses in the DFT code, 4 runs (164 atoms): 205 to 785 s each on 8 vCPUs (AMD EPYC, Intel Xeon).", "r²SCAN+rVV10 relaxation, 7 runs (164 atoms): 33 to 349 s each on 8 vCPUs (AMD EPYC, Intel Xeon).", "r²SCAN+rVV10 single point, 3 runs (164 atoms): 137 to 214 s each on 8 vCPUs (AMD EPYC, Intel Xeon).", "rev-vdW-DF2 and RPBE single points, 2 runs (164 atoms): 41 to 89 s each on 8 vCPUs (AMD EPYC, Intel Xeon).", "HSE06 single point, 2 runs (164 atoms): 507 to 647 s each on 8 vCPUs (Intel Xeon).", "ωB97M-V single point, 2 runs (164 atoms): 1,196 to 2,543 s each on 8 vCPUs (AMD EPYC, Intel Xeon)."]}